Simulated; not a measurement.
{"formula": "SrSc(BO3)2", "space_group": "R-3", "property": "plasma frequency and Fermi velocity", "method": {"name": "r²SCAN", "program": "The DFT code and BoltzTraP2 26.3.1", "known_error": "In our tests on 28 metals, its plasma frequencies missed the measured ones by 13% in the median and were mostly too high, most of all in the magnets Fe and FeSn, at 1.7 and 2.6 times the measured."}, "notes": ["BoltzTraP2 interpolated the bands from 2622 irreducible k-points. The sums over the Fermi surface are at 300 K, without spin–orbit coupling. The plasma frequency is Drude's, unscreened. All electrons are taken to have one mean free path λ, which isn't calculated. Correlations that make electrons heavier are left out.", "These are the figures of the magnetic order that is given, and can change much with that order.", "The remaining notes are on the crystal's structure and ground state.", "r²SCAN can give a metal moments that are too large, or that the real one lacks, and can choose the wrong order."], "caution": "The crystal's structure or ground state is in some doubt; see the notes after the results.", "structure": {"cell": {"a": 5.024, "c": 16.76}, "sites": [["Sr", "3a", 0, 0, 0], ["Sc", "3b", 0, 0, 0.5], ["B", "6c", 0, 0, 0.2399], ["O", "18f", 0.0391, 0.4253, 0.9081]], "relaxed_in": "r²SCAN", "starting_structure": "a calculated one from the Alexandria database"}, "values": {"plasma_frequency_eV": 0.8, "rms_fermi_velocity_1e5_m_per_s": 0.75, "resistivity_times_mean_free_path_1e-16_ohm_m2": 65.8, "lowest_plasma_frequency_eV": 0.45, "highest_plasma_frequency_eV": 0.92, "resistivity_times_mean_free_path_along_best_axis_1e-16_ohm_m2": 51.1, "resistivity_times_mean_free_path_along_worst_axis_1e-16_ohm_m2": 154, "spin_polarisation_of_current_percent": -100}, "ground_state": {"method": "r²SCAN", "program": "dft", "energy_above_hull_meV_per_atom": 101, "magnetic_order": "ferromagnetic", "kind_of_order_is_decided_in_this_method": false}, "notes_on_the_results": {"notes": ["The plasma frequency is 0.92 eV in the ab plane and 0.45 along c, with a root mean square of 0.80.", "The resistivity times λ is 51.1 × 10⁻¹⁶ Ω m² in the ab plane and 154 along c, with a harmonic mean of 65.8.", "The mean plasma frequency is 0.00 eV for the majority spin and 0.80 eV for the minority spin, which add in squares. In these sums the two spins have 0.00 and 0.53 states per eV and atom. With one relaxation time, the current's spin polarisation is 100%, in favour of the minority spin.", "The remaining notes are on the crystal's structure and ground state.", "The magnetic order is undecided, since a rougher run with opposed spins, which are slight within the atomic spheres, ended near or below parallel spins and wasn't followed up.", "The crystal's carriers and moments are those of holes in its anions' p bands. A functional without exact exchange spreads such holes too far, and so can a hybrid on the same symmetric structure. A real crystal would probably trap them, on single anions or in bonds between two, and not be a magnetic metal."]}, "run_times": {"this_property": ["r²SCAN single point with band energies, 9 runs (10 atoms, 700 k-points, spin-polarised): from 15 s (bands at 114 k-points) to 27 s (bands at 887 k-points) on 16 vCPUs (AMD EPYC), summing to 3.2 min.", "BoltzTraP2, band interpolation and Boltzmann transport, 4 runs (10 atoms): from 3 s (4 bands, 114 irreducible k-points) to 38 s (5 bands, 2,622 irreducible k-points) on 4 vCPUs (AMD EPYC), summing to 49 s.", "Together these used 55 vCPU-minutes."]}}